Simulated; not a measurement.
{"formula": "Cd5TeS4", "space_group": "R3m", "property": "a calculation that gave no result", "of": {"calculation": "the electrons' response", "settings": {"functional": "hse06"}}, "method": {"name": "the electrons' response in HSE06, for the crystal as relaxed in r²SCAN+rVV10", "program": "dft"}, "notes": ["The remaining notes are on the crystal's structure and ground state.", "With spin–orbit coupling a gap in r²SCAN+rVV10 is usually too narrow, so it needn't be nearer the real one than the gap without."], "caution": "The crystal's structure or ground state is in some doubt; see the notes after the results.", "structure": {"cell": {"a": 4.226, "c": 51.896}, "sites": [["Cd", "3a", 0, 0, 0], ["Cd", "3a", 0, 0, 0.1909], ["Cd", "3a", 0, 0, 0.3966], ["Cd", "3a", 0, 0, 0.5883], ["Cd", "3a", 0, 0, 0.7938], ["Te", "3a", 0, 0, 0.6425], ["S", "3a", 0, 0, 0.0485], ["S", "3a", 0, 0, 0.2399], ["S", "3a", 0, 0, 0.4456], ["S", "3a", 0, 0, 0.8427]], "relaxed_in": "r²SCAN+rVV10", "starting_structure": "a calculated one from the Alexandria database"}, "ground_state": {"method": "r²SCAN+rVV10", "program": "dft", "energy_above_hull_meV_per_atom": 33, "magnetic_order": "none"}, "notes_on_the_results": {"notes": ["The hybrid's run starts from a semilocal one with whole bands filled, and that did not reach self-consistency, as can happen where it has no gap.", "The remaining notes are on the crystal's structure and ground state.", "Another structure of this formula, one from the Materials Project in space group I-4m2, lies 10 meV per atom below the crystal.", "In r²SCAN+rVV10, a gap as narrow as this crystal's is often half the real one, or less."]}, "run_times": {"this_calculation": ["HSE06 single point (10 atoms, 25 k-points): 26 s on 16 vCPUs (AMD EPYC).", "HSE06 DFPT permittivity and Born charges with their ground state, with its SCF unconverged, 2 runs (10 atoms, 25 k-points): 13 to 31 s each on 16 vCPUs (AMD EPYC).", "Together these used 19 vCPU-minutes."]}}